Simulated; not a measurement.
{"formula": "Ag9In4", "space_group": "P-43m", "property": "orbital make-up of the electronic states", "method": {"name": "r²SCAN, with Löwdin's projections of the states", "program": "our DFT code", "known_error": "In our tests on 61 crystals, our DFT code and VASP agreed within 0.05 eV on a centre and 1 point on a share nine times in ten, but another choice of orbitals often changes a share by 10 to 60% of itself, and typically moves a centre by 0.1 eV, or by 0.3 for an early metal's d and 0.7 for a metal's p."}, "notes": ["Our DFT code projects the states on free atoms' orbitals, made orthogonal by Löwdin's method, and our own script averages over energy, so counts and shares are approximate.", "A shell's centre is the mean energy of the middle 80% of its filled states, over all its element's atoms, and its marks are the means around their 10% and 90% points. Its count includes its share of the bonds, so a formally empty shell has one too.", "Energies are from the Fermi level, and states are counted down to −12 eV, or −17 for In 5s and In 5p. A shell may have gaps between its marks, so its centre is a mean and needn't be a level. Weight in a distant band can pull a mark far out, and the centre too.", "Densities of states are of both spins, and are converged to about 5%, except beside narrow peaks and in dips. Those at the Fermi level are averaged over about 0.1 eV, so beside a steep edge they take in its tail.", "The rest of the states lies in shells that aren't named, such as most elements' outer s, or in no orbital, as between the atoms. Most metals' empty p shells aren't projected on, so their neighbours' counts and shares take in part of that weight.", "These states are calculated without spin–orbit coupling, which would split In 5p."], "values": {"filled_shells": {"Ag 4d": {"electrons_per_atom": 9.8, "centre_eV": -5.16, "lower_mark_eV": -6.3, "upper_mark_eV": -4.0}, "In 5s": {"electrons_per_atom": 1.4, "centre_eV": -5.82, "lower_mark_eV": -8.4, "upper_mark_eV": -1.3}, "In 5p": {"electrons_per_atom": 2.5, "centre_eV": -3.25, "lower_mark_eV": -6.7, "upper_mark_eV": -0.6}}, "states_at_the_fermi_level_per_eV_per_atom": 0.16, "mean_states_per_eV_per_atom_in_ranges_from_the_fermi_level": {"−1.5 to 0 eV": 0.3, "−0.3 to 0 eV": 0.2, "0 to 0.3 eV": 0.15, "0 to 1.5 eV": 0.25}, "shares_at_the_fermi_level_percent": {"In 5p": 51, "In 5s": 12, "Ag 4d": 12, "the rest": 26}, "states_at_the_fermi_level_per_eV_per_atom_of_its_element": {"Ag 4d": 0.026, "In 5s": 0.06, "In 5p": 0.26}}, "structure": {"cell": {"a": 9.927}, "sites": [["Ag", "4e", 0.1049, 0.1049, 0.1049], ["Ag", "4e", 0.3292, 0.3292, 0.3292], ["Ag", "4e", 0.8256, 0.8256, 0.8256], ["Ag", "6f", 0.3563, 0, 0], ["Ag", "6g", 0.1431, 0.5, 0.5], ["Ag", "12i", 0.1831, 0.1831, 0.5302], ["In", "4e", 0.6213, 0.6213, 0.6213], ["In", "12i", 0.31, 0.31, 0.0344]], "relaxed_in": "r²SCAN", "starting_structure": "a measured one from the Crystallography Open Database"}, "ground_state": {"method": "r²SCAN", "program": "our DFT code", "energy_above_hull_meV_per_atom": 0, "magnetic_order": "none"}, "notes_on_the_results": {"notes": ["Within 1.5 eV of the Fermi level the density of states, per eV and atom and averaged over about 0.1 eV, is highest (0.37) at −1.00 eV. Within 1.5 eV of the Fermi level it is lowest (0.14) at +0.15 eV."]}, "run_times": {"this_property": ["Our DFT code, r²SCAN single point with density of states (52 atoms, 4×4×4 k-mesh, 7×7×7 k-mesh for the density of states): 13 min on 16 vCPUs (Intel Xeon)."]}}